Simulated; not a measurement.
{"material": "amorphous Al₂Mg₂O₅ on Ge", "family": "amorphous insulators on silicon, germanium and other cubic channels", "design": {"channel": "Ge", "host": "Mg", "guest": "Al", "share": 0.5, "nitrogen": 0}, "what": "one cell of amorphous Al₂Mg₂O₅", "formula": "Al28Mg28O70", "method": "Quenched from the melt with the learned potential PET-MAD, which also gave the vibrations, and relaxed with its cell in r²SCAN (our DFT code). The gap with vibrations is from one snapshot, so its difference from the gap at rest is noisy. A gap is at Γ. It passes over one filled level for every 20 anions, and up to as many empty ones that are spread over fewer than ten atoms. The optical permittivity is from r²SCAN in VASP.", "check_against_measurements": {"summary": "This method failed its check, against internal photoemission from one group on 12 channels and photoemission from seven groups on silicon. Between channels, a change in the insulator's conduction edge over the channel's valence edge was 0.68 eV off (root mean square), where 0.5 was allowed and predicting no change gives 0.70. A change of insulator was 0.69 eV off for electrons, against 0.64, and 0.87 for holes, against 0.92. Without silica, both were about twice as far off as predicting no change. Against internal photoemission, the conduction edges of insulators other than silica lay 0.5 eV too low on silicon, on average, and 0.5 eV too high on germanium. Barriers for holes were 0.7 eV too high on average, and Al₂O₃'s and HfO₂'s on silicon 0.9 to 2.3 eV too high. Nine of the alloy channels weren't compared, SiGe among them. The channel's gap, which the barrier for electrons subtracts, is unchecked, as are the density, the permittivity and the bonds.", "properties": {}}, "caveats": ["By our own rule, a cell is partly crystallised if its cations' strongest Bragg peak is over half a perfect crystal's. Glassy ones have 0.15 to 0.4 of it, and some lie between.", "The hybrid's gaps of these glasses can miss those of real films by about 2 eV either way. Silica's is 9.9 eV against a measured 8.9 (Afanas'ev and Stesmans, 2000)."], "quench_ps": 14.4, "partly_crystallised": false, "density_g_cm3": 2.829, "optical_permittivity_zz": 2.67, "gap_ev": {"r2scan": 4.083, "hse06": 5.125, "dielectric_dependent_pbe0": 7.093, "dielectric_dependent_pbe0_with_vibrations": 6.702}, "cations": {"Al": {"anions_around": 4.25, "median_bond_angstrom": 1.781}, "Mg": {"anions_around": 4.643, "median_bond_angstrom": 2.037}}, "largest_force_left_ev_angstrom": 0.04, "structure_from_learned_potential": {"lattice_angstrom": [[11.455, 0.0, 0.0], [0.0, 11.455, 0.0], [0.0, 0.0, 11.455]], "sites_fractional": [["Al", 0.8683, 0.1622, 0.6721], ["Mg", 0.1763, 0.0342, 0.7432], ["Mg", 0.6568, 0.1487, 0.4513], ["O", 0.1651, 0.6485, 0.7607], ["O", 0.4704, 0.3789, 0.2398], ["O", 0.4592, 0.8777, 0.5366], ["Al", 0.3063, 0.9116, 0.5722], ["O", 0.8515, 0.6892, 0.4006], ["O", 0.0807, 0.7998, 0.3588], ["O", 0.0601, 0.84, 0.8047], ["Mg", 0.5937, 0.8015, 0.9568], ["Mg", 0.5893, 0.2364, 0.6622], ["O", 0.202, 0.1632, 0.6002], ["O", 0.3377, 0.9511, 0.7326], ["Al", 0.6374, 0.5292, 0.8799], ["Mg", 0.3394, 0.1399, 0.4675], ["Al", 0.9242, 0.231, 0.3904], ["O", 0.0404, 0.6978, 0.5729], ["Mg", 0.425, 0.7063, 0.5072], ["O", 0.3971, 0.6268, 0.1287], ["Mg", 0.8504, 0.6315, 0.8052], ["Mg", 0.4122, 0.0561, 0.8737], ["O", 0.6961, 0.297, 0.1929], ["Al", 0.8982, 0.7513, 0.5386], ["O", 0.8765, 0.4802, 0.1246], ["O", 0.9425, 0.8966, 0.006], ["O", 0.1406, 0.2437, 0.0706], ["O", 0.7774, 0.465, 0.8746], ["Mg", 0.0778, 0.8398, 0.0903], ["O", 0.3556, 0.8376, 0.1763], ["O", 0.0348, 0.0703, 0.3794], ["Al", 0.9798, 0.5769, 0.0647], ["O", 0.9525, 0.0288, 0.7019], ["Mg", 0.0216, 0.0139, 0.5421], ["O", 0.6745, 0.5542, 0.549], ["Mg", 0.8002, 0.9425, 0.6589], ["O", 0.5285, 0.1875, 0.8166], ["O", 0.0919, 0.4714, 0.0503], ["O", 0.1486, 0.9263, 0.6086], ["O", 0.0855, 0.3033, 0.4061], ["O", 0.4402, 0.5312, 0.5257], ["Al", 0.9784, 0.6926, 0.3064], ["Mg", 0.8585, 0.4748, 0.2947], ["O", 0.3087, 0.7078, 0.3652], ["Mg", 0.5152, 0.9114, 0.3644], ["Mg", 0.385, 0.7752, 0.7579], ["Al", 0.2392, 0.2723, 0.7114], ["Al", 0.5614, 0.9811, 0.584], ["O", 0.8568, 0.3707, 0.4284], ["Al", 0.8288, 0.9122, 0.1057], ["Al", 0.2134, 0.3861, 0.0763], ["Mg", 0.3582, 0.0311, 0.168], ["O", 0.619, 0.3154, 0.4409], ["O", 0.3004, 0.9748, 0.4267], ["Mg", 0.2423, 0.8625, 0.3109], ["Mg", 0.6516, 0.055, 0.8363], ["O", 0.8506, 0.2515, 0.0386], ["O", 0.3412, 0.3886, 0.9956], ["Al", 0.1367, 0.4424, 0.3617], ["O", 0.1998, 0.5021, 0.4942], ["O", 0.6774, 0.6788, 0.8618], ["Al", 0.4144, 0.7084, 0.2559], ["Al", 0.8058, 0.1903, 0.1851], ["O", 0.429, 0.7657, 0.9228], ["O", 0.8912, 0.9016, 0.2481], ["O", 0.7978, 0.14, 0.3505], ["Al", 0.0273, 0.9392, 0.3055], ["Al", 0.1008, 0.7081, 0.8837], ["O", 0.8924, 0.9041, 0.5059], ["Al", 0.9618, 0.955, 0.8589], ["Al", 0.3394, 0.7472, 0.0431], ["O", 0.3581, 0.3597, 0.6827], ["O", 0.5019, 0.1221, 0.5526], ["O", 0.8979, 0.2615, 0.7823], ["Mg", 0.9038, 0.1616, 0.9156], ["Mg", 0.1246, 0.1592, 0.2491], ["O", 0.9159, 0.5133, 0.6964], ["Mg", 0.4538, 0.471, 0.0958], ["O", 0.954, 0.1928, 0.5474], ["Al", 0.6131, 0.3718, 0.2955], ["Al", 0.1882, 0.1384, 0.9672], ["O", 0.3047, 0.0526, 0.0101], ["Mg", 0.0778, 0.5285, 0.6592], ["Mg", 0.744, 0.3918, 0.0475], ["O", 0.6285, 0.9256, 0.7128], ["O", 0.6896, 0.846, 0.0931], ["Al", 0.7276, 0.4103, 0.5051], ["O", 0.031, 0.5484, 0.3321], ["Al", 0.8345, 0.3973, 0.749], ["Al", 0.5452, 0.5457, 0.6357], ["O", 0.69, 0.5024, 0.3138], ["Al", 0.3456, 0.3108, 0.2914], ["O", 0.7568, 0.0528, 0.1264], ["Al", 0.0903, 0.263, 0.5529], ["O", 0.5471, 0.4702, 0.7695], ["O", 0.5915, 0.4649, 0.0074], ["O", 0.7292, 0.1131, 0.6308], ["O", 0.5213, 0.0087, 0.2218], ["Al", 0.6153, 0.987, 0.1058], ["O", 0.3011, 0.1662, 0.2676], ["O", 0.9911, 0.7006, 0.1559], ["Mg", 0.4457, 0.3469, 0.8525], ["O", 0.3372, 0.3122, 0.4437], ["O", 0.8182, 0.7602, 0.6712], ["O", 0.1189, 0.3584, 0.6682], ["O", 0.2288, 0.4028, 0.2375], ["Mg", 0.1759, 0.6738, 0.4624], ["O", 0.9705, 0.6437, 0.9267], ["O", 0.5081, 0.6909, 0.6694], ["O", 0.0636, 0.0716, 0.9004], ["Al", 0.1319, 0.7804, 0.6703], ["O", 0.1913, 0.7486, 0.0006], ["O", 0.5571, 0.9846, 0.9624], ["Al", 0.3338, 0.4281, 0.542], ["O", 0.1371, 0.9614, 0.2001], ["Mg", 0.984, 0.3378, 0.096], ["O", 0.2759, 0.7554, 0.5976], ["O", 0.2531, 0.1838, 0.8319], ["Mg", 0.6769, 0.6445, 0.3947], ["O", 0.6495, 0.9699, 0.4532], ["Mg", 0.7988, 0.9688, 0.3775], ["Mg", 0.6537, 0.7569, 0.711], ["O", 0.7295, 0.3465, 0.647], ["O", 0.5368, 0.7359, 0.3456], ["O", 0.8156, 0.021, 0.8646], ["O", 0.9549, 0.2402, 0.2349]]}, "structure_after_r2scan": {"lattice_angstrom": [[11.524, 0.167, -0.006], [0.167, 11.409, -0.01], [-0.006, -0.01, 11.412]], "sites_fractional": [["Al", 0.8703, 0.1644, 0.6697], ["Mg", 0.174, 0.0374, 0.7425], ["Mg", 0.6585, 0.1457, 0.4511], ["O", 0.1651, 0.6435, 0.7613], ["O", 0.4717, 0.3791, 0.2422], ["O", 0.456, 0.8789, 0.5288], ["Al", 0.3032, 0.9123, 0.5725], ["O", 0.8517, 0.6945, 0.403], ["O", 0.0807, 0.7979, 0.3576], ["O", 0.0593, 0.836, 0.8065], ["Mg", 0.592, 0.8032, 0.9581], ["Mg", 0.5913, 0.2375, 0.6571], ["O", 0.2041, 0.1639, 0.6006], ["O", 0.3386, 0.9537, 0.7305], ["Al", 0.6355, 0.5333, 0.8826], ["Mg", 0.3391, 0.1392, 0.4671], ["Al", 0.9246, 0.2216, 0.3898], ["O", 0.0423, 0.6983, 0.5735], ["Mg", 0.4257, 0.7063, 0.5068], ["O", 0.3954, 0.626, 0.1291], ["Mg", 0.8492, 0.6331, 0.8085], ["Mg", 0.4103, 0.0585, 0.8695], ["O", 0.6969, 0.3001, 0.1924], ["Al", 0.8998, 0.7536, 0.5417], ["O", 0.8765, 0.4806, 0.1252], ["O", 0.9422, 0.8968, 0.005], ["O", 0.1426, 0.2412, 0.0738], ["O", 0.7751, 0.4661, 0.875], ["Mg", 0.0761, 0.8378, 0.0911], ["O", 0.3566, 0.8388, 0.1778], ["O", 0.0302, 0.0708, 0.3782], ["Al", 0.9792, 0.5754, 0.0664], ["O", 0.9557, 0.0305, 0.7041], ["Mg", 0.0214, 0.0127, 0.5425], ["O", 0.6738, 0.5584, 0.552], ["Mg", 0.8007, 0.9468, 0.6638], ["O", 0.5274, 0.1897, 0.8122], ["O", 0.0909, 0.4676, 0.0494], ["O", 0.1474, 0.9249, 0.6128], ["O", 0.0908, 0.2996, 0.4023], ["O", 0.4394, 0.5306, 0.5314], ["Al", 0.9777, 0.6913, 0.3079], ["Mg", 0.8627, 0.4655, 0.296], ["O", 0.311, 0.7094, 0.367], ["Mg", 0.5209, 0.9068, 0.3584], ["Mg", 0.3868, 0.7782, 0.7591], ["Al", 0.2369, 0.2735, 0.712], ["Al", 0.557, 0.9784, 0.5795], ["O", 0.8583, 0.3636, 0.4312], ["Al", 0.8288, 0.9118, 0.1041], ["Al", 0.2142, 0.3826, 0.0767], ["Mg", 0.361, 0.0297, 0.1649], ["O", 0.6197, 0.3136, 0.4431], ["O", 0.2884, 0.9781, 0.4297], ["Mg", 0.2416, 0.8647, 0.3118], ["Mg", 0.6491, 0.0565, 0.8348], ["O", 0.8506, 0.2518, 0.0376], ["O", 0.3425, 0.3849, 0.9965], ["Al", 0.1376, 0.4403, 0.3612], ["O", 0.2011, 0.5026, 0.4909], ["O", 0.6763, 0.6819, 0.8608], ["Al", 0.4145, 0.7066, 0.2565], ["Al", 0.806, 0.1904, 0.1834], ["O", 0.429, 0.7681, 0.9249], ["O", 0.8917, 0.9017, 0.2465], ["O", 0.7974, 0.136, 0.3482], ["Al", 0.0259, 0.9392, 0.3038], ["Al", 0.1011, 0.7032, 0.8854], ["O", 0.8934, 0.9064, 0.5086], ["Al", 0.9629, 0.9544, 0.8581], ["Al", 0.3388, 0.748, 0.0438], ["O", 0.3536, 0.3609, 0.6856], ["O", 0.5025, 0.122, 0.5494], ["O", 0.8968, 0.2633, 0.7804], ["Mg", 0.9002, 0.1613, 0.9126], ["Mg", 0.1273, 0.1588, 0.2522], ["O", 0.9126, 0.5158, 0.6964], ["Mg", 0.4528, 0.4686, 0.0955], ["O", 0.9587, 0.191, 0.5475], ["Al", 0.6137, 0.3716, 0.2982], ["Al", 0.186, 0.135, 0.9681], ["O", 0.3054, 0.0491, 0.0076], ["Mg", 0.0737, 0.5303, 0.6602], ["Mg", 0.7454, 0.396, 0.0483], ["O", 0.6267, 0.9289, 0.709], ["O", 0.6916, 0.8473, 0.0916], ["Al", 0.727, 0.4123, 0.5014], ["O", 0.0262, 0.5432, 0.3314], ["Al", 0.832, 0.4004, 0.7469], ["Al", 0.5458, 0.5483, 0.6383], ["O", 0.695, 0.4966, 0.3269], ["Al", 0.3489, 0.3099, 0.2922], ["O", 0.7558, 0.0547, 0.1224], ["Al", 0.0908, 0.2634, 0.5505], ["O", 0.5435, 0.4756, 0.7741], ["O", 0.5939, 0.4751, 0.014], ["O", 0.7338, 0.1164, 0.6259], ["O", 0.5228, 0.0087, 0.2198], ["Al", 0.617, 0.9899, 0.1033], ["O", 0.3052, 0.1655, 0.2675], ["O", 0.9913, 0.6993, 0.1569], ["Mg", 0.4427, 0.3503, 0.8472], ["O", 0.3409, 0.312, 0.4447], ["O", 0.8197, 0.7639, 0.6741], ["O", 0.1165, 0.3603, 0.6654], ["O", 0.2311, 0.4025, 0.2372], ["Mg", 0.1795, 0.6751, 0.4637], ["O", 0.9712, 0.6418, 0.9277], ["O", 0.5096, 0.696, 0.6688], ["O", 0.0623, 0.0702, 0.9032], ["Al", 0.1331, 0.7782, 0.6727], ["O", 0.1914, 0.7458, 0.0019], ["O", 0.5565, 0.9873, 0.9607], ["Al", 0.3343, 0.4287, 0.5432], ["O", 0.1347, 0.9612, 0.1991], ["Mg", 0.9844, 0.3348, 0.0937], ["O", 0.2779, 0.7548, 0.6006], ["O", 0.2473, 0.1834, 0.8325], ["Mg", 0.681, 0.646, 0.3974], ["O", 0.6499, 0.9645, 0.4515], ["Mg", 0.7993, 0.9644, 0.378], ["Mg", 0.6553, 0.7585, 0.7077], ["O", 0.7265, 0.3511, 0.6465], ["O", 0.5381, 0.7314, 0.3433], ["O", 0.8138, 0.02, 0.8594], ["O", 0.9524, 0.2396, 0.2343]]}, "run_times": ["r²SCAN and HSE06 on the channel's crystal in our DFT code (8 atoms): 44 s on 16 vCPUs (Intel Xeon).", "melt, quench and vibrations of the glass with PET-MAD, 6 runs (126 atoms): 1,269 to 2,663 s each on 4 vCPUs (AMD EPYC, Intel Xeon).", "r²SCAN relaxation of the glass in our DFT code, 6 runs (126 atoms): 90 to 244 s each on 16 vCPUs (AMD EPYC, Intel Xeon).", "levels of the glass in our DFT code, once with HSE06 and twice with dielectric-dependent PBE0, 6 runs (126 atoms): 185 to 324 s each on 16 vCPUs (AMD EPYC).", "melt and quench of the insulator on the channel with PET-MAD, 10 runs (257 atoms): 629 to 1,171 s each on 16 vCPUs (AMD EPYC, Intel Xeon).", "r²SCAN relaxation of the stack in our DFT code, 10 runs (257 atoms): 228 to 508 s each on 16 vCPUs (AMD EPYC, Intel Xeon)."]}